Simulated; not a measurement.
{"formula": "RaGa2Br6", "space_group": "R3", "property": "spin–orbit splittings at the band edges", "method": {"name": "r²SCAN with spin–orbit coupling", "program": "dft", "known_error": "In our tests on 11 semiconductors with no atom heavier than tellurium, r²SCAN's split-off energies were typically 5% under the measured ones (in Carrier and Wei, arXiv:cond-mat/0403409), while its gaps are usually too narrow, and its spin splittings have had only one test against measurement (Sakano et al., arXiv:1205.3005)."}, "notes": ["The bands, and so the gap, were made self-consistent with spin–orbit coupling, with no atom moved.", "Coordinates of k are in the reciprocal axes of the conventional cell.", "The remaining notes are on the crystal's structure and ground state.", "Nearly all the compounds of Ra from which the hull is built are copies of like elements' compounds, so a missing competing phase is likelier than usual.", "The gap of a halide in r²SCAN+rVV10 is typically 25 to 35% too narrow, by our tests."], "structure": {"cell": {"a": 7.129, "c": 22.142}, "sites": [["Ra", "3a", 0, 0, 0], ["Ga", "3a", 0, 0, 0.2756], ["Ga", "3a", 0, 0, 0.3844], ["Br", "9b", 0.0059, 0.3755, 0.0917], ["Br", "9b", 0.0174, 0.655, 0.9012]], "relaxed_in": "r²SCAN+rVV10", "starting_structure": "a guess, made by putting other elements into another crystal's structure, with its cell estimated from like compounds, by learned potentials and a fit to DFT's volumes"}, "values": {"r²SCAN_gap_without_the_coupling_eV": 3.62, "r²SCAN_gap_with_the_coupling_eV": 3.59, "valence_top_at": "near k = (0.21, −0.15, 1.48)", "conduction_bottom_at": "near k = (0, 0, 1.47)", "valence_spin_splitting_meV": 7, "conduction_spin_splitting_meV": 0, "conduction_spin_splitting_coefficient_α_eV_Å": "under 0.05"}, "ground_state": {"method": "r²SCAN+rVV10", "program": "dft", "energy_above_hull_meV_per_atom": 35, "magnetic_order": "none"}, "notes_on_the_results": {"notes": ["Without the coupling, neither edge is a threefold level that lies clear of the other bands, so no split-off energy is given.", "Spins at the valence edge: the band's two branches lie 6.9 meV apart. The edge lies 0.189 Å⁻¹ from the zone-boundary point k = (0, 0, 1.5), where time reversal makes them meet, and 7.3 meV higher than the band there. That is more than the splitting, so the edge has been moved by something else, and no linear coefficient describes it.", "Spins at the conduction edge: the band's two branches lie within 1 meV of each other. Near the zone-boundary point k = (0, 0, 1.5) they have no splitting that is linear in k, or one with a coefficient under 0.05 eV Å. The fit gives about 0.011, which is too small to be resolved here."]}, "run_times": {"this_property": ["r²SCAN single point, 2 runs (9 atoms): 21 s (32 k-points) and 41 s (128 k-points) on 4 vCPUs (Intel Xeon).", "r²SCAN single point with band energies, 2 runs (9 atoms, 32 k-points): 39 s (bands at 19 k-points) and 58 s (bands at 51 k-points) on 4 vCPUs (Intel Xeon).", "r²SCAN+SOC single point with band energies (9 atoms, 32 k-points, with a search for the band edges over many further k-points): 4.5 min on 16 vCPUs (Intel Xeon).", "Together these used 82 vCPU-minutes."]}}